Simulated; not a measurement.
{"formula": "NiTeO4", "space_group": "P2/m", "property": "magnetic ordering temperature, exchange couplings and magnons", "method": {"name": "r²SCAN+U+rVV10 (U = 2.4 eV on Ni) fit to collinear orders' energies, with a classical Monte Carlo", "program": "The DFT code and UppASD 6.0.2", "known_error": "On oxides and fluorides with a U it was mostly too low, and came within a quarter of the measured ordering temperature for 7 of 9 in our first test but only 1 of 11 in a second, where it gave 0.1 to 2 times the measured one, and it was far too high for a ferromagnetic iodide."}, "notes": ["The couplings are from the energies of collinear orders, with the relaxed crystal held. 20 runs were made, in cells of up to 24 atoms. The k-meshes have 36 to 72 points.", "The magnons are from linear spin-wave theory without anisotropy.", "The Curie–Weiss temperature is much rougher than an ordering temperature, and can have the wrong sign where couplings compete.", "A coupling's neighbours are the number of such pairs that an atom of its first site has, on average.", "With the same couplings, quantum spins S would have mean-field and Curie–Weiss temperatures (S + 1)/S times as large as these classical ones.", "With a U the couplings and magnons may still be too strong. Classical spins order too low, which can hide that in the temperature.", "The values leave out spin–orbit coupling.", "The remaining notes are on the crystal's structure and ground state.", "In our tests on oxides of divalent Mn or Ni, the gap in r²SCAN with a U was mostly too narrow, by up to 1.8 eV.", "r²SCAN+U+rVV10 can choose the wrong magnetic order, or give one to a crystal that really has none."], "caution": "Some of these results are doubtful; see the notes after them.", "values": {"neel_temperature_K": 19, "mean_field_temperature_K": 32, "curie_weiss_temperature_K": -10, "model_keeps_the_order": true, "magnon_bandwidth_meV": 13, "fastest_magnon_speed_km_per_s": 4.3, "slowest_magnon_speed_km_per_s": 0.35, "mean_spins_with_what_they_induce_μB": {"Ni": 2.0}, "chief_couplings": [{"pair": "Ni–Ni", "distance_Å": 3.06, "neighbours": 2, "spins": "parallel", "J_meV": 1.79}, {"pair": "Ni–Ni", "distance_Å": 5.29, "neighbours": 2, "spins": "opposed", "J_meV": 0.03}, {"pair": "Ni–Ni", "distance_Å": 5.61, "neighbours": 4, "spins": "opposed", "J_meV": -0.05}, {"pair": "Ni–Ni", "distance_Å": 5.7, "neighbours": 2, "spins": "parallel", "J_meV": -0.07}, {"pair": "Ni–Ni", "distance_Å": 6.12, "neighbours": 4, "spins": "opposed", "J_meV": -1.33}, {"pair": "Ni–Ni", "distance_Å": 6.12, "neighbours": 2, "spins": "parallel", "J_meV": -0.3}]}, "structure": {"cell": {"a": 4.706, "b": 3.061, "c": 5.292, "beta": 110.82}, "sites": [["Ni", "1a", 0, 0, 0], ["Te", "1f", 0, 0.5, 0.5], ["O", "2m", 0.2397, 0, 0.7201], ["O", "2n", 0.2062, 0.5, 0.2553]], "relaxed_in": "r²SCAN+U+rVV10 (U = 2.4 eV on Ni)", "starting_structure": "a calculated one from the Alexandria database"}, "ground_state": {"method": "r²SCAN+U+rVV10", "program": "dft", "energy_above_hull_meV_per_atom": 159, "magnetic_order": "antiferromagnetic"}, "notes_on_the_results": {"notes": ["They are fitted to E = −Σ J e·e over pairs of unit vectors, so a positive J favours parallel spins. There are 7 couplings, out to 6.1 Å, which take in those of longer bonds. Of the couplings, 1 is too small to tell from none, and taken as none. The fit misses the energies by 0.02 meV per spin, where those energies span 9.1 meV per spin.", "All of one atom's couplings add up to: Ni +8.29 meV. In such a sum each counts as positive where it favours this order. In the model, parallel spins lie 5.5 meV per spin above this order, with the structure held.", "In the model this order is stable against every small turn, so no spiral, canting or other order lies lower.", "In one direction its order has next to no stiffness, since its layers or chains are hardly coupled or since couplings cancel, and a lone layer or chain of such spins never quite orders. So the Monte Carlo's figure is only an estimate: the temperature at which the order spreads across the finite sample that was simulated, or across one of its layers. Whether and where the real crystal orders would depend on its anisotropy and on quantum fluctuations, which are left out.", "The remaining notes are on the crystal's structure and ground state.", "The crystal lies 159 meV per atom above another structure of this formula, one from the Materials Project in space group P2_1/c."]}, "run_times": {"this_property": ["r²SCAN+U+rVV10 single point, 14 runs (12 atoms, spin-polarised): from 8 s (60 k-points) to 14 s (64 k-points) on 4 vCPUs (AMD EPYC), summing to 2.5 min.", "r²SCAN+U+rVV10 single point, 6 runs (24 atoms, 36 k-points, spin-polarised): 6 to 10 s each on 16 vCPUs (AMD EPYC), summing to 48 s.", "UppASD, classical Heisenberg Monte Carlo temperature scan with the model's ground state and spin waves (2 spins and 16 couplings per cell, supercells of some thousands of spins): 19 s on 16 vCPUs (Intel Xeon).", "Together these used 28 vCPU-minutes."]}}